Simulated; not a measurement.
{"formula": "HgIn2S4", "space_group": "Fd-3m", "property": "relaxed structure and formation energy", "method": {"name": "r²SCAN", "program": "dft", "known_error": "On compounds other than oxides and halides in our tests, it missed measured formation enthalpies by 0.06 eV per atom and volumes by 1.6% on average. Its competing phases and elements may have used one too. Put on one zero, their energies agreed within 0.13 meV per atom in nine of ten, but about one magnetic run in fifty ended in another state."}, "notes": ["A learned potential took the relaxation's first steps, and DFT finished it. No distortion of lower symmetry was looked for, except any that an order of spins or orbitals brings, so the crystal may be unstable against one.", "The values with spin–orbit coupling rest on a further run, with no atom moved. All the others leave it out.", "The hull is built from a list of measured and predicted phases of these elements, in the same method. Most of those were relaxed by a learned potential and then loosely by DFT, which in a few left the potential's cell as it was."], "caution": "Some of these results are doubtful; see the notes after them.", "structure": {"origin_choice": 2, "cell": {"a": 10.943}, "sites": [["Hg", "8a", 0.125, 0.125, 0.125], ["In", "16d", 0.5, 0.5, 0.5], ["S", "32e", 0.2601, 0.2601, 0.2601]], "relaxed_in": "r²SCAN", "before_relaxation": {"source": "a measured one from the Crystallography Open Database", "space_group": "Fd-3m", "origin_choice": 2, "cell": {"a": 10.812}, "sites": [["Hg", "8a", 0.125, 0.125, 0.125], ["In", "16d", 0.5, 0.5, 0.5], ["S", "32e", 0.263, 0.263, 0.263]]}}, "values": {"formation_energy_eV_per_atom": -0.644, "energy_above_hull_meV_per_atom": 0, "cohesive_energy_eV_per_atom": 3.08, "band_gap_eV": 0.93, "gap_is_direct": false, "least_direct_gap_eV": 1.2, "density_g_per_cm3": 5.66, "volume_Å3_per_atom": 23.4, "magnetic_order": "none", "formation_energy_with_spin_orbit_eV_per_atom": -0.646, "band_gap_with_spin_orbit_eV": 0.93, "least_direct_gap_with_spin_orbit_eV": 1.16, "dimensions_of_bonding": 3, "is_polar": false, "nearest_neighbours_Å": {"Hg–S": 2.56, "In–S": 2.63}, "neighbours": {"Hg": "4 S at 2.56 Å [HgS₄ tetrahedron]", "In": "6 S at 2.63 Å [InS₆ octahedron, angles 85 to 95°]", "S": "1 Hg at 2.56 Å and 3 In at 2.63 Å"}, "shortest_distances_of_other_pairs_Å": {"In–In": 3.87}, "lowest_mixture_of_other_formulas": [{"formula": "In2S3", "space_group": "I4_1/amd", "share_of_atoms": 0.714, "formation_energy_eV_per_atom": -0.767, "structure_is_from": "the Materials Project"}, {"formula": "HgS", "space_group": "P3_221", "share_of_atoms": 0.286, "formation_energy_eV_per_atom": -0.24, "structure_is_from": "the Materials Project"}], "energy_above_that_mixture_meV_per_atom": -27}, "measured": ["Measured at an unlisted temperature: a = 10.812 Å (Hahn and Klingler, Zeitschrift für anorganische und allgemeine Chemie, 1950; COD 9012324). The relaxed volume is 3.7% larger. In the measured cell, the relaxed fractional coordinates put every atom within 0.06 Å of its measured place.", "Measured: band gap 2.0 eV (spinel, 300 K, direct, optical).", "Measured: band gap 1.67 eV (10 K, optical transmission).", "Measured: band gap 2.0 eV (spinel).", "Measured: density 5.79 g/cm³ (spinel, directly measured density).", "Measured: density 5.79 g/cm³ (spinel).", "Measured: density 5.815 g/cm³ (spinel, X-ray density).", "Measured: smallest direct gap 1.75 eV (optical reflection).", "Measured: volume 22.57 Å³/atom (diffraction)."], "notes_on_the_results": {"notes": ["Through its 4 S, Hg shares corners with 12 In. Through its 6 S, In shares edges with 6 In, and corners with 6 Hg.", "The formation energy is relative to solid Hg, tetragonal In and orthorhombic S₈.", "Learned potentials relaxed some other structures of this formula and put them higher, and DFT didn't calculate them, so one may still be lower. The nearest is in space group I-4, and is estimated to lie about 35 meV per atom higher.", "The relaxed crystal is itself among the listed phases, one from the Materials Project, and the Materials Project or the COD lists a sample in its space group.", "No moments survive from a start with parallel spins.", "The band gap is indirect, from a point near k = (0.56, 0.56, 0) to Γ. The least direct gap lies at Γ. Here k is in the reciprocal axes of the conventional cell.", "Without spin–orbit coupling, a narrow gap in r²SCAN of a compound of Sb, Te, Hg or Tl can be too wide as well as too narrow."]}, "run_times": {"relaxation_and_ground_state": ["r²SCAN single point, 4 runs (14 atoms): from 9 s (5×5×5 k-mesh) to 11 s (4×4×4 k-mesh) on 4 vCPUs (Intel Xeon), summing to 40 s.", "r²SCAN relaxation (14 atoms, 4×4×4 k-mesh, 4 steps): 13 s on 4 vCPUs (Intel Xeon).", "r²SCAN single point with band energies, 2 runs (14 atoms, 4×4×4 k-mesh): 11 s (bands at 9 k-points) and 18 s (bands at 33 k-points) on 4 vCPUs (Intel Xeon).", "r²SCAN+SOC single point with band energies (14 atoms, 4×4×4 k-mesh, bands at 7 k-points): 9 s on 16 vCPUs (Intel Xeon).", "Together these used 7.9 vCPU-minutes."]}}